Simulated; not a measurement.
{"formula": "Be", "space_group": "P6_3/mmc", "property": "the optical frequencies, with the atoms that move in each", "method": {"name": "lattice dynamics at Γ, starting from the crystal as relaxed in revPBE", "program": "our DFT code", "run_in": "revPBE", "as_run": ["Our DFT code calculated the vibrations at Γ by perturbation theory in revPBE, for the relaxed crystal."], "in_general": "The harmonic frequencies at the zone centre of the primitive cell are calculated in the ground state's own method and magnetic order, for a metal or an insulator. They leave out the longitudinal shift, anharmonicity and the rest of the zone, so they can't show that a crystal is stable. Against 15 or more crystals' measurements, r²SCAN's and HSE06's highest frequency was typically 2 or 3% off, more if soft. Our DFT code gives the force constants, or VASP the forces on displaced atoms, from which our own scripts take them. The scripts impose the crystal's symmetry and the acoustic sum rule, and find the modes."}, "notes": ["Our DFT code calculated the vibrations at Γ by perturbation theory in revPBE, for the relaxed crystal."], "structure": {"cell": {"a": 2.279, "c": 3.593}, "sites": [["Be", "2c", "1/3", "2/3", 0.25]], "relaxed_in": "revPBE", "starting_structure": "a measured one from the Crystallography Open Database"}, "values": {"lowest_optical_vibration_at_Γ_in_cm⁻¹": 460, "highest_vibration_at_Γ_without_the_longitudinal_shift_in_cm⁻¹": 679}, "notes_on_the_results": {"notes": ["Optical vibrations at Γ in cm⁻¹: 460 (×2), 679.", "The root mean square of all the frequencies at Γ, with the three acoustic ones as zero, is 384 cm⁻¹."]}, "run_times": {"this_calculation": ["Our DFT code, revPBE DFPT Γ-point phonons with their ground state (2 atoms, 15,138 k-points): 9 s on 16 vCPUs (AMD EPYC)."]}}